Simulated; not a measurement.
{"formula": "BaSr2As6", "space_group": "Cmmm", "property": "Bader charges", "method": {"name": "r²SCAN+rVV10, with Bader's analysis of the density", "program": "our DFT code", "known_error": "In our tests on over 100 crystals, our DFT code's and VASP's mean charges of an element differed by 0.01 e in the median, and by about 0.3 e at most, in perchlorates, where our DFT code's match a calculation with all the electrons."}, "notes": ["Sites are numbered by element in the order of the structure's list, and are given only where an element's atoms differ by 0.05 e or more.", "A Bader charge is not an oxidation state: in a salt it's usually smaller, and in an alloy it also counts how the atoms share the space.", "Our own script averages the atoms' charges, and gives any maximum of the density on a bond between two like atoms of a non-metal or metalloid to those atoms.", "Electrons between the atoms, as in an electride, count as an atom's unless the density has a maximum there."], "values": {"mean_charges_e": {"Ba": 1.35, "Sr": 1.45, "As": -0.71}, "charges_of_unlike_sites_e": {"As1": -0.57, "As2": -0.77}, "mean_basin_volumes_Å3": {"Ba": 27.8, "Sr": 19.9, "As": 29.3}}, "structure": {"cell": {"a": 8.176, "b": 13.81, "c": 4.307}, "sites": [["Ba", "2a", 0, 0, 0], ["Sr", "4i", 0, 0.3253, 0], ["As", "4h", 0.3453, 0, 0.5], ["As", "8q", 0.2024, 0.1655, 0.5]], "relaxed_in": "r²SCAN+rVV10", "starting_structure": "a calculated one from the Alexandria database"}, "ground_state": {"method": "r²SCAN+rVV10", "program": "our DFT code", "energy_above_hull_meV_per_atom": 117, "magnetic_order": "none"}, "notes_on_the_results": {"notes": ["The remaining notes are on the crystal's structure and ground state.", "The crystal's relaxation began in space group P2/m with 9 atoms in the primitive cell, and ended within 0.03 Å of the higher symmetry of space group Cmmm."]}, "run_times": {"this_property": ["Our DFT code, r²SCAN+rVV10 single point with Bader charges (9 atoms, 360 k-points): 27 s on 16 vCPUs (Intel Xeon)."]}}